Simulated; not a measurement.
{"formula": "Tl4SiS4", "space_group": "Cc", "property": "lattice thermal conductivity", "of": {"temperature_K": 300}, "method": {"name": "the phonons' Boltzmann equation with three-phonon, four-phonon and isotope scattering, and wave-like tunnelling between branches, on forces from r²SCAN+rVV10", "program": "The DFT code, phono3py 4.13 and FourPhonon 1.3, with our own scripts for the force constants", "known_error": "In our tests near 300 K, some in PBEsol, crystals that were too anharmonic for this method or had imaginary modes came out at 0.3 to 4 times the measured value."}, "notes": ["The crystal is taken as perfectly ordered, and any mixing of its elements on one kind of site, as in a solid solution, would usually lower the conductivity, and greatly if their masses differ widely.", "An element's sites are numbered in the order in which the structure lists them.", "Wavevectors q are in the reciprocal axes of the conventional cell.", "The vibrations are calculated without spin–orbit coupling, which can shift them with such heavy atoms.", "The remaining notes are on the crystal's structure and ground state.", "The gap in r²SCAN+rVV10 is typically 20 to 30% too narrow, by our tests.", "With spin–orbit coupling a gap in r²SCAN+rVV10 is usually too narrow, so it needn't be nearer the real one than the gap without."], "caution": "Some of these results are doubtful; see the notes after them.", "structure": {"cell": {"a": 12.526, "b": 11.184, "c": 7.513, "beta": 112.79}, "sites": [["Tl", "4a", 0, -0.0022, 0], ["Tl", "4a", 0.0902, 0.2909, 0.4738], ["Tl", "4a", 0.1625, 0.374, 0.9953], ["Tl", "4a", 0.2967, 0.1133, 0.9042], ["Si", "4a", 0.3731, 0.2102, 0.4487], ["S", "4a", 0.2066, 0.1475, 0.2644], ["S", "4a", 0.3523, 0.3484, 0.6271], ["S", "4a", 0.456, 0.2779, 0.2709], ["S", "4a", 0.4693, 0.0641, 0.6211]], "relaxed_in": "r²SCAN+rVV10", "starting_structure": "a calculated one from the Materials Project"}, "values": {"conductivity_W_per_m_K": null}, "ground_state": {"method": "r²SCAN+rVV10", "program": "dft", "energy_above_hull_meV_per_atom": 0, "magnetic_order": "none"}, "notes_on_the_results": {"notes": ["The conductivity isn't settled, since at 300 K the calculated widths of its phonons are on average 14.1% of their frequencies, and we trust this perturbation theory only up to 8%. Without four-phonon scattering, whose calculated rates are unsure once they are so high, the mean width would be 7.9%. The fitted force constants give no imaginary phonon.", "The solution itself came to 0.22 W/(m K), as a mean over directions. That and the figures below may be far off, and count as no values. In our tests, crystals that were too anharmonic mostly came out at 0.4 to 0.9 times their measured conductivities, but CuI at 4 times. The force constants were fitted to the forces in 142 randomly displaced supercells, with Born charges found by perturbation theory with r²SCAN.", "By direction, the solution came to 0.22 W/(m K) along a, 0.23 along b and 0.19 along c, and its principal values are 0.19, 0.23 and 0.24. The lowest lies 10° from c.", "The heat capacity is 1.42 MJ/(m³ K). In displacements as large as classical thermal motion's, the cubic forces are 21% of the harmonic ones. The strongest bonds set that figure, which says little of a loosely held atom. Over all the modes, most of which carry little heat, the phonons' widths are on average 14.1% of their frequencies, and would be 7.9% without four-phonon scattering. Four-phonon collisions make 35% of the scattering of those that carry the heat.", "Half of the heat is carried by phonons below 18 cm⁻¹, and nine tenths below 182, in a spectrum that reaches 520 and whose widest gap runs from 258 to 385. Half is carried by free paths of over 0.88 nm, in modes that hold 1.3% of the heat capacity. Half is carried by phonons that are faster than 0.82 km/s, and half by those that live longer than 1.5 ps. These medians follow whichever modes still carry the heat, so more scattering can raise them.", "By frequency, in steps of 25 cm⁻¹ from zero, the shares of the heat are 56, 15, 3, 2, 4, 5, 2, 4, 2 and 2%, with 4% above 250. By branch, counted from the lowest at each wavevector, the first 6 carry 16, 19, 20, 2, 2 and 1%, and the other 48 together 42%.", "These are the 8 modes with the largest shares of the heat on this mesh of 350 wavevectors, each with its number of equivalent wavevectors, its frequency, speed and lifetime, and their joint share: branch 3 at q = (0, 0, 1/7), ×2, 15 cm⁻¹, 2.1 km/s, 7.7 ps, 6.0%; branch 3 at q = (1/5, 0, 0), ×2, 13 cm⁻¹, 2.0 km/s, 5.4 ps, 3.4%; branch 2 at q = (1/5, 0, 0), ×2, 7 cm⁻¹, 1.2 km/s, 14 ps, 3.0%; branch 3 at q = (0, 1/5, 0), ×2, 13 cm⁻¹, 2.1 km/s, 4.2 ps, 2.9%; branch 3 at q = (1/5, 0, −1/7), ×2, 15 cm⁻¹, 1.8 km/s, 4.9 ps, 2.8%; branch 1 at q = (0, 1/5, 0), ×2, 5 cm⁻¹, 0.82 km/s, 20 ps, 2.1%; branch 1 at q = (1/5, 1/5, −1/7), ×4, 9 cm⁻¹, 1.1 km/s, 5.8 ps, 2.1%; branch 2 at q = (0, 1/5, 0), ×2, 8 cm⁻¹, 1.2 km/s, 8.2 ps, 2.0%. The modes nearest Γ also stand for the longer waves that the mesh misses, so their shares, and those of the lowest frequencies, depend on the mesh. The four-phonon rates are sampled at random, so the lifetime and share of a mode that is scattered mostly that way can be far off.", "It would be 18% higher without four-phonon scattering, the same with one isotope of each element, and the same by relaxation times, which treat every collision as resisting the flow. Tunnelling between modes gives 75% of it, or 0.16 W/(m K), which is left out of the shares of the heat above. Our own correction for the longest sound waves, which phono3py's mesh samples poorly, gives 4% of the conductivity. In grains of 100 nm, whose walls scatter every phonon, it is 0.21 W/(m K), or 95% as much. That includes 0.16 W/(m K) of tunnelling, which was calculated again with the walls' scattering added to the modes' widths. Of the heat in those grains, tunnelling aside, half is carried below 21 cm⁻¹ and nine tenths below 184, and the lowest three branches carry 52%. With tunnelling, the conductivity within such a grain is 0.22 W/(m K) along a, 0.22 along b and 0.19 along c. Tunnelling isn't calculated again for the mean values without four-phonon scattering and with one isotope of each element, but is held at 0.16 W/(m K).", "By the fitted force constants, the lowest optical mode at Γ is 20 cm⁻¹, with 88% of its kinetic energy on Tl (27% on Tl3 and 23% on Tl1) and 11% on S; and the lowest mode of the waves that double the cell, at the zone-boundary point q = (1, 0, 0), is 15 cm⁻¹, with 92% of its kinetic energy on Tl (37% on Tl4 and 33% on Tl3). Under 40 cm⁻¹ the fit can be off by tens of cm⁻¹, and can hide a weak instability. A mode can be low because its atoms are heavy, so these shares needn't show which atom is held most loosely.", "At 300 K its phonons are strongly damped. Heat then also shifts their frequencies, which is left out, and can change the value by a third or more.", "A separate calculation of its harmonic spectrum, by frozen waves, found no imaginary mode at its own wavevectors."]}, "run_times": {"this_property": ["Drawing of randomly displaced supercells: 3 s on 4 vCPUs (Intel Xeon).", "r²SCAN+rVV10 single point, 146 runs: from 7 s (54 atoms, 4 k-points) to 31 s (90 atoms, 2×2×2 k-mesh) on 16 vCPUs, summing to 37 min.", "r²SCAN DFPT permittivity and Born charges with their ground state (18 atoms, 36 k-points, further k-points of its own for the field's response): 52 s on 16 vCPUs (AMD EPYC).", "phono3py and FourPhonon, phonon Boltzmann transport with three-phonon scattering and randomly sampled four-phonon processes, after a fit of force constants to given forces (18 atoms, 350 three-phonon q-points): 8.8 min on 16 vCPUs (AMD EPYC).", "Together these used 12 vCPU-hours."]}}